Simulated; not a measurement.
{"formula": "Ni5ZnSe", "space_group": "P4/mmm", "property": "optical response and colour of a metal", "method": {"name": "r²SCAN", "program": "dft", "known_error": "In our tests on 21 metals, its reflectance near 633 nm missed the measured one by 4 percentage points in the median, but by 19 to 28 in copper, TiN and AuAl₂, and in an earlier test by 38 in VN."}, "notes": ["The spectrum is that of independent particles, without local fields or spin–orbit coupling. The free electrons' damping isn't calculated, but taken as 0.1 eV. The transitions between bands are smeared by 0.1 eV, and their lifetimes, which would smooth peaks and dips, are left out.", "A reflectance is a flat surface's at normal incidence, and the colour is that of its mirror reflection in daylight. They and ε are means over polarisations. The film is free-standing and has that mean ε, and the sunlight is AM1.5G. The sphere is far smaller than the wavelength, and a value for a range is a mean over photon energy.", "The lowest plasmon is taken as the first energy at which ε₁ rises through zero with an ε₂ under 2, or under 5 if that zero is sharp. The strongest peak of energy loss can lie far higher. Over 8 eV ε₁ often grazes zero, so the plasmon can be many eV wide, and another zero could have counted. Its energy hasn't been tested against measurement."], "values": {"unscreened_plasma_energy_of_free_electrons_eV": 1.86, "least_unscreened_plasma_energy_over_polarisations_eV": 1.74, "polarisation_of_plasmon_and_onset": "along c", "lowest_plasmon_eV": 16.3, "interband_onset_eV": null, "reflectance_percent": {"450 nm": 56, "550 nm": 66, "633 nm": 69, "650 nm": 69}, "permittivity_at_633_nm": {"ε1": -13, "ε2": 21}, "interband_ε2": {"0.5 eV": 78, "0.75 eV": 103, "1 eV": 91, "1.25 eV": 59, "1.5 eV": 35, "2 eV": 20, "3 eV": 9.8, "5 eV": 5.9}, "plasmonic_quality_−ε1/ε2_at_633_nm": 0.65, "colour_CIELAB": {"L*": 85, "a*": -2, "b*": 9, "C*": 9}, "sunlight_absorbed_by_an_opaque_piece_percent": 32, "daylight_through_a_10_nm_film_percent": 24, "width_of_hyperbolic_range_eV": 0.0, "absorption_of_a_small_sphere_in_water_um2_per_um3": {"400 to 700 nm": 19, "700 to 1350 nm": 3.0}, "mean_interband_ε2_from_800_to_2500_nm": 77}, "structure": {"cell": {"a": 3.582, "c": 6.555}, "sites": [["Ni", "1a", 0, 0, 0], ["Ni", "4i", 0, 0.5, 0.2655], ["Zn", "1c", 0.5, 0.5, 0], ["Se", "1b", 0, 0, 0.5]], "relaxed_in": "r²SCAN", "starting_structure": "a calculated one from the Alexandria database"}, "ground_state": {"method": "r²SCAN", "program": "dft", "energy_above_hull_meV_per_atom": 132, "magnetic_order": "none"}, "notes_on_the_results": {"notes": ["The free electrons' plasma energy is 1.86 eV (1.7 across c and 2.1 along c). The plasmon is given for light polarised along c, where the crystal conducts best. That polarisation's ε₁ first rises through zero at 0.16 eV, but with an ε₂ of 94 that is too damped to count as a plasmon. The lowest zero that is sharp, or has little loss, is the plasmon at 16.30 eV.", "Up to 8 eV, the mean ε₂ of the transitions between bands has a local peak of 103 at 0.8 eV. For light polarised along c, the ε₂ of the transitions between bands is already over 1 at 0.3 eV, the lowest energy that is looked at, so no onset is given. A clear window, in which it stays under 1 just above the plasmon, is looked for only where the plasmon lies under 5 eV.", "At 633 nm, depending on the polarisation, it reflects 67% across c and 73% along c, a contrast of 6 points.", "The absorption of a small sphere of it in water has no strong, clear peak between 0.5 and 5 eV, but rises to 72 μm² per μm³ by 5 eV. The sphere's plasmon needs ε₁ near −3.5 and a small ε₂.", "From 6.27 eV to 7.19 eV, ε₁ is negative for one polarisation and positive for another, and that is the widest of several such stretches. But to count as hyperbolic it has to be larger in size than ε₂ in both, and no such range is 0.05 eV wide. Within that stretch it comes nearest at 6.44 eV, where ε is −0.63 + 5.2i across c and 1.4 + 5.5i along c."]}, "run_times": {"this_property": ["r²SCAN single point with independent-particle optics (7 atoms, 720 k-points, 180-point k-mesh for the optics, 113 bands, k·p interpolation between the k-points): 1.9 min on 4 vCPUs (Intel Xeon)."]}}